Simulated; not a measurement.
{"formula": "FeCoP", "space_group": "P4/nmm", "property": "relaxed structure and formation energy", "method": {"name": "r²SCAN", "program": "dft", "known_error": "On magnetic metals in our tests, it missed measured formation enthalpies by 0.08 eV per atom and volumes by 2% on average. Its competing phases and elements may have used any of our builds. Put on one zero, their energies agreed within 0.13 meV per atom in nine of ten, but about one magnetic run in fifty ended in another state."}, "notes": ["A learned potential took the relaxation's first steps, and DFT finished it. No distortion of lower symmetry was looked for, except any that an order of spins or orbitals brings, so the crystal may be unstable against one.", "The hull is built from a list of measured and predicted phases of these elements, in the same method. Most of those were relaxed by a learned potential and then loosely by DFT, which in a few left the potential's cell as it was.", "In our tests the cohesive energies of 22 transition metals missed by 0.4 eV per atom on average, and a compound carries its elements' errors in proportion.", "The states at the Fermi level are averaged over about 0.1 eV.", "r²SCAN puts the magnetic metals Cr, Fe and Co too low in energy beside many of their compounds, so one that has been made can seem unstable, most of all where that element is among its competing phases. In our tests, the formation energies of CoSb, Co₂P, Zr₂Co, HfCo₂, FeGe, FeSi and Cr₃Si lay about 0.1 to 0.2 eV per atom above measured ones, but those of Pt's alloys with Cr or Fe (CrPt₃, FePt, FePt₃ and Fe₃Pt) lay about as far below.", "r²SCAN can give a metal moments that are too large, or that the real one lacks, and can choose the wrong order."], "structure": {"origin_choice": 2, "cell": {"a": 3.475, "c": 5.567}, "sites": [["Fe", "2c", 0.25, 0.25, 0.3596], ["Co", "2a", 0.75, 0.25, 0], ["P", "2c", 0.25, 0.25, 0.7558]], "relaxed_in": "r²SCAN", "before_relaxation": {"source": "a calculated one from the Alexandria database", "space_group": "P4/nmm", "origin_choice": 2, "cell": {"a": 3.448, "c": 5.614}, "sites": [["Fe", "2c", 0.25, 0.25, 0.3664], ["Co", "2a", 0.75, 0.25, 0], ["P", "2c", 0.25, 0.25, 0.7511]]}}, "values": {"formation_energy_eV_per_atom": -0.384, "energy_above_hull_meV_per_atom": 48, "cohesive_energy_eV_per_atom": 4.64, "band_gap_eV": 0.0, "states_at_fermi_level_per_eV_per_atom": 0.37, "unenhanced_sommerfeld_coefficient_mJ_per_K2_per_mol_of_atoms": 0.88, "density_g_per_cm3": 7.2, "volume_Å3_per_atom": 11.2, "magnetic_order": "antiferromagnetic", "kind_of_order_is_decided_in_this_method": true, "net_moment_μB_per_formula_unit": 0.0, "dimensions_of_bonding": 3, "is_polar": false, "nearest_neighbours_Å": {"Co–P": 2.21, "Fe–P": 2.21}, "neighbours": {"Fe": "5 P (1 at 2.21 and 4 at 2.54 Å), 4 Co at 2.65 Å and 4 Fe at 2.91 Å", "Co": "4 P at 2.21 Å, 4 Co at 2.46 Å and 4 Fe at 2.65 Å [CoP₄ tetrahedron, angles 104 to 112°]", "P": "4 Co at 2.21 Å and 5 Fe (1 at 2.21 and 4 at 2.54 Å)"}, "lowest_mixture_of_other_formulas": [{"formula": "Fe3CoP2", "space_group": "Pmc2_1", "share_of_atoms": 0.667, "formation_energy_eV_per_atom": -0.375, "structure_is_from": "our own calculations"}, {"formula": "Co2P", "space_group": "Fm-3m", "share_of_atoms": 0.333, "formation_energy_eV_per_atom": -0.455, "structure_is_by_analogy": true}], "energy_above_that_mixture_meV_per_atom": 18}, "notes_on_the_results": {"notes": ["Through its 5 P, Fe shares edges with 8 Fe and 4 Co, and corners with 4 Fe (Fe–P–Fe 151°) and 12 Co. Through its 4 P, Co shares edges with 4 Fe and 4 Co, and corners with 12 Fe and 4 Co (Co–P–Co 104°).", "The formation energy is relative to ferromagnetic bcc Fe, ferromagnetic fcc Co (lower in r²SCAN than its usual form) and black P (measured enthalpies usually start from red P or else from white P, which lies higher).", "The crystal lies 48 meV per atom above another structure of this formula, one from the Materials Project in space group Pnma. That structure has a formation energy of −0.432 eV per atom and 10.8 Å³ per atom, and is listed with 12 atoms in its primitive cell. On its own mesh of k-points, that structure's gap is zero in r²SCAN (a full calculation may find another magnetic order, and a gap that differs by about 1 eV). The Materials Project or the COD lists a sample in that space group.", "The Co₂P in the mixture lies 50 meV per atom below a measured form, which is in space group Pnma (COD 9009202)."]}, "run_times": {"relaxation_and_ground_state": ["The learned potential PET-OMat, first guess at the structure, which DFT may not use (6 atoms): 11 s on 4 vCPUs (AMD EPYC).", "r²SCAN single point, 17 runs: from 6 s (6 atoms, 490 k-points, light settings) to 27 s (12 atoms, 245 k-points, spin-polarised, light settings) on 4 vCPUs (Intel Xeon), summing to 4.6 min.", "r²SCAN single point, 4 runs (spin-polarised): from 4 s (12 atoms, 250 k-points, light settings) to 23 s (24 atoms, 128 k-points, light settings) on 16 vCPUs, summing to 37 s.", "r²SCAN relaxation, 3 runs (spin-polarised): from 8 s (6 atoms, 576 k-points, 7 steps) to 20 s (12 atoms, 288 k-points, 6 steps) on 16 vCPUs (Intel Xeon), summing to 45 s.", "r²SCAN single point with band energies (12 atoms, 600 k-points, bands at 175 k-points, spin-polarised): 30 s on 16 vCPUs (Intel Xeon).", "Together these used 49 vCPU-minutes."]}}